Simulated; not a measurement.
{"material": "I4₁md NbAs(101) on P6/mmm MgB₂(10-11)", "family": "joints between two conductors", "design": {"substrate": "MgB2", "film": "NbAs", "fit": 1}, "method": "One abrupt interface between two stoichiometric slabs in vacuum, at 0 K, with the film strained to the substrate. Indices are on the axes of each space group's standard setting. Each crystal was relaxed beforehand in r²SCAN+rVV10 in VASP. The learned potential PET-MAD ranked its faces and endings, and with D3 chose the arrangement, and but for magnetic metals and some other magnets set the film's thinning and inner displacements and each slab's far face, which DFT holds as they are. r²SCAN+rVV10 in our DFT code (PAW, 480 eV, dipole correction) relaxed up to 6 Å on each side of the interface, and the same atoms of each slab alone, for up to three pairs of endings. The values are those of the pair with the highest work of separation less the cost of its two cuts, which is the potential's less what the bare slabs gain in DFT.", "check_against_measurements": {"summary": "The works were compared with published values for 30 pairs. The 6 pairs of solid elements, whose values rest on estimated surface energies, were 0.27 J/m² off (root mean square), but the 24 of a metal on a carbide, nitride or boride, mostly measured as liquid drops and then raised by 28% (the median by which the solid metals' calculated surface energies exceed their liquids' measured surface tensions), were 1.3 J/m² too high on average, and their differences hardly beat predicting none (1.15 against 1.26 J/m²). The work functions of 41 faces, nearly all of elements, were 0.31 eV off, and 0.11 eV too low on average. Works between other compounds, and the distance, are unchecked. About a fifth of the library was added after this comparison: most of its magnets, ordered alloys and semimetals, every crystal of over 24 atoms, and those with Pr, Nd or a noble gas.", "properties": {"work of separation": {"bar": "missed, with an error in a change of 1.18 J/m², against a bar of 0.45 and 1.44 for predicting no change", "least_change_taken_as_resolved": "1.45 J/m²"}, "contact potential": {"bar": "missed, with an error in a change of 0.41 eV, against a bar of 0.30 and 0.82 for predicting no change", "least_change_taken_as_resolved": "0.45 eV"}}}, "warnings": ["Nothing tests how far the two crystals would react in time, or whether this interface could be grown. Other faces, endings or oxygen contents can give very different values."], "caution": "Some of these results are doubtful; see the notes after them.", "substrate": {"formula": "MgB2", "space_group": "P6/mmm", "lattice_lengths_A": [3.068, 3.068, 3.491], "face": "(10-11)", "cells_in_the_ending": 1, "outer_planes_before_relaxing": "B, Mg at 0.4 Å, B at 0.7 Å, B at 2.1 Å", "on_the_relaxed_bare_face": "each element's outermost atom lies at a depth of 0.0 Å for B and 0.2 Å for Mg", "bare_work_function_eV": 3.57}, "film": {"formula": "NbAs", "space_group": "I4_1md", "lattice_lengths_A": [3.454, 3.454, 11.718], "face": "(101)", "cells_in_the_ending": 1, "outer_planes_before_relaxing": "As, Nb at 0.6 Å, Nb at 1.4 Å, As at 2.5 Å", "on_the_relaxed_bare_face": "each element's outermost atom lies at a depth of 0.0 Å for As and 0.7 Å for Nb", "note": "The lattice lengths are the unstrained crystal's, and the bare levels the strained film's.", "bare_work_function_eV": 4.5}, "fit": "5 cells of NbAs(101) on 8 of MgB₂(10-11), with [15-1] along [14-5-6], in 107.7 Å² and 224 atoms; the film is strained by +1.6% and +0.4% in the plane and −0.8% along its normal", "values": {"work_of_separation_J_per_m2": 2.14, "shortest_distance_across_A": 2.03, "contact_potential_eV": 0.92}, "standard_errors": {}, "definitions": {"work_of_separation_J_per_m2": "The energy to part the interface into two relaxed slabs, with the film still strained.", "shortest_distance_across_A": "The shortest distance between an atom of the substrate and one of the film.", "contact_potential_eV": "The film's work function less the substrate's, on the bare faces that join."}, "search": ["the learned potential PET-MAD, with D3's dispersion, relaxed 32 placings of 2 pairs of endings, and has a work of separation of 2.57 J/m² for this one", "MgB₂ ends, before relaxing and in one cell of its face, in B, Mg at 0.4 Å, B at 0.7 Å, B at 2.1 Å", "NbAs ends, before relaxing and in one cell of its face, in As, Nb at 0.6 Å, Nb at 1.4 Å, As at 2.5 Å"], "other_endings": ["in the same DFT with NbAs ending in As, As at 0.8 Å, Nb at 1.4 Å, Nb at 2.2 Å, which ranks 0.58 J/m² behind: contact potential +1.77 eV and work of separation 1.74 J/m², with a bare work function of 5.35 eV for NbAs and As–B nearest across (its joined cell's furthest atom, of B, moved 0.40 Å)"], "bonding": "shortest distance across 2.03 Å (As–B, the film's atom first); contacts within 1.17 times their covalent radii and 0.7 Å of both atoms' shortest: As–B 4.6 per nm² at 2.03–2.25 Å, Nb–B 12.1 per nm² at 2.22–2.79 Å, As–Mg 3.7 per nm² at 2.46–2.68 Å, Nb–Mg 5.6 per nm² at 2.77–3.37 Å", "structure": {"cell_A": [[-6.135, 8.774, 0.0], [-6.135, -8.774, 0.0], [0.0, 0.0, 38.4]], "symbols": "B Mg B B Mg B B Mg B B Mg B B Mg B B Mg B B Mg B B Mg B B Mg B B Mg B B Mg B B Mg B B Mg B B Mg B B Mg B B Mg B B Mg B B Mg B B Mg B B Mg B B Mg B B Mg B B Mg B B Mg B B Mg B B Mg B B Mg B B Mg B B Mg B B Mg B B Mg B B Mg B B Mg B B Mg B B Mg B B Mg B B Mg B B Mg B B Mg B B Mg B B Mg B B Mg B B Mg B B Mg B B Mg B B Mg B B Mg B B Mg B As Nb Nb As As Nb Nb As As Nb Nb As As Nb Nb As As Nb Nb As As Nb Nb As As Nb Nb As As Nb Nb As As Nb Nb As As Nb Nb As As Nb Nb As As Nb Nb As As Nb Nb As As Nb Nb As As Nb Nb As As Nb Nb As As Nb Nb As As Nb Nb As As Nb Nb As As Nb Nb As", "substrate_atoms": 144, "positions_from_the_learned_potential_A": [[-7.67, -1.58, 6.8], [-6.14, -3.57, 6.93], [-6.13, -1.13, 7.14], [-6.13, -0.05, 8.71], [-7.67, -2.03, 9.15], [-6.14, -3.97, 9.39], [-6.13, -2.91, 10.82], [-6.14, -0.43, 11.19], [-7.67, -2.36, 11.51], [-7.67, -1.29, 12.92], [-6.13, -3.22, 13.24], [-6.13, -0.74, 13.62], [-7.69, -4.03, 14.93], [-7.67, -1.63, 15.31], [-6.14, -3.52, 15.65], [-6.16, -2.5, 17.08], [-7.72, -4.37, 17.16], [-7.71, -2.1, 17.69], [-9.2, 2.81, 6.8], [-7.67, 0.82, 6.93], [-7.67, 3.26, 7.14], [-7.67, 4.34, 8.71], [-9.2, 2.36, 9.15], [-7.67, 0.42, 9.39], [-7.67, 1.48, 10.82], [-7.67, 3.95, 11.19], [-9.2, 2.02, 11.51], [-9.2, 3.1, 12.92], [-7.65, 1.18, 13.26], [-7.68, 3.64, 13.64], [-9.19, 0.34, 14.99], [-9.21, 2.75, 15.35], [-7.62, 0.84, 15.75], [-7.67, 1.87, 17.17], [-9.2, -0.08, 17.25], [-9.16, 2.33, 18.04], [-4.6, -1.58, 6.8], [-3.07, -3.57, 6.93], [-3.07, -1.13, 7.14], [-3.07, -0.05, 8.71], [-4.6, -2.03, 9.15], [-3.07, -3.97, 9.39], [-3.07, -2.91, 10.82], [-3.07, -0.43, 11.19], [-4.6, -2.36, 11.51], [-4.6, -1.29, 12.92], [-3.07, -3.22, 13.28], [-3.07, -0.75, 13.62], [-4.61, -4.09, 15.05], [-4.6, -1.62, 15.35], [-3.1, -3.54, 15.78], [-3.15, -2.43, 17.21], [-4.69, -4.35, 17.51], [-4.71, -2.05, 17.87], [-6.13, 2.81, 6.8], [-4.61, 0.82, 6.93], [-4.6, 3.26, 7.14], [-4.6, 4.34, 8.71], [-6.14, 2.36, 9.15], [-4.6, 0.42, 9.39], [-4.6, 1.48, 10.82], [-4.6, 3.95, 11.19], [-6.14, 2.02, 11.51], [-6.14, 3.1, 12.92], [-4.61, 1.17, 13.27], [-4.62, 3.64, 13.63], [-6.12, 0.32, 15.04], [-6.13, 2.78, 15.38], [-4.6, 0.85, 15.73], [-4.58, 1.89, 17.23], [-6.05, -0.06, 17.51], [-6.06, 2.38, 18.02], [-1.53, -1.58, 6.8], [-6.14, 5.21, 6.93], [-6.13, 7.64, 7.14], [-6.13, 8.72, 8.71], [-1.54, -2.03, 9.15], [-6.14, 4.81, 9.39], [-6.13, 5.87, 10.82], [-6.14, 8.34, 11.19], [-7.67, 6.41, 11.51], [-1.53, -1.29, 12.92], [-6.15, 5.55, 13.27], [-6.12, 8.0, 13.6], [-7.69, 4.73, 15.05], [-1.54, -1.6, 15.36], [-6.15, 5.28, 15.78], [-6.15, 6.4, 17.2], [-7.7, 4.26, 17.36], [-1.59, -2.09, 17.84], [-3.07, 2.81, 6.8], [-1.54, 0.82, 6.93], [-7.67, -5.52, 7.14], [-7.67, -4.44, 8.71], [-3.07, 2.36, 9.15], [-1.53, 0.42, 9.39], [-1.53, 1.48, 10.82], [-7.67, -4.82, 11.19], [-3.07, 2.02, 11.51], [-3.07, 3.1, 12.92], [-1.53, 1.17, 13.25], [-7.67, -5.13, 13.59], [-3.05, 0.34, 15.0], [-3.09, 2.79, 15.29], [-1.49, 0.87, 15.68], [-1.5, 1.96, 17.01], [-3.04, 0.03, 17.32], [-3.02, 2.39, 17.6], [-10.74, -1.58, 6.8], [-9.21, -3.57, 6.93], [-9.2, -1.13, 7.14], [-9.2, -0.05, 8.71], [-10.74, -2.03, 9.15], [-9.2, -3.97, 9.39], [-9.2, -2.91, 10.82], [-9.2, -0.43, 11.19], [-4.6, 6.41, 11.51], [-10.74, -1.29, 12.92], [-9.23, -3.21, 13.25], [-9.2, -0.76, 13.6], [-4.63, 4.72, 15.03], [-10.76, -1.65, 15.37], [-9.27, -3.52, 15.67], [-9.26, -2.53, 17.18], [-4.67, 4.37, 17.52], [-10.77, -1.98, 18.01], [-6.13, -5.97, 6.8], [-10.74, 0.82, 6.93], [-4.6, -5.52, 7.14], [-4.6, -4.44, 8.71], [-6.14, -6.42, 9.15], [-10.74, 0.42, 9.39], [-10.74, 1.48, 10.82], [-4.6, -4.82, 11.19], [-6.14, -6.75, 11.51], [-6.14, -5.68, 12.92], [-10.73, 1.17, 13.2], [-4.59, -5.15, 13.62], [-6.1, -8.46, 15.03], [-6.09, -6.0, 15.33], [-10.71, 0.73, 15.49], [-4.68, -6.6, 18.52], [-12.07, 0.19, 17.53], [-6.31, -6.23, 18.01], [-6.99, 5.51, 31.6], [-3.01, -3.26, 30.35], [-6.51, 3.76, 29.67], [-4.56, -5.01, 29.16], [-7.86, 5.52, 28.22], [-4.14, -3.25, 27.19], [-7.43, 3.76, 26.35], [-5.54, -5.01, 25.81], [-2.71, -3.25, 24.98], [-5.12, -3.26, 23.92], [-8.4, 3.78, 23.07], [-6.49, 5.52, 22.49], [-3.72, -3.21, 21.75], [-6.03, 3.68, 20.51], [-9.47, 3.64, 20.0], [-7.6, 5.46, 19.6], [-0.86, 0.24, 31.6], [-3.01, 0.25, 30.35], [-6.51, 7.27, 29.67], [-4.56, -1.5, 29.16], [-1.72, 0.25, 28.22], [-4.14, 0.26, 27.19], [-1.29, -1.5, 26.35], [-5.54, -1.5, 25.81], [-2.71, 0.26, 24.98], [-5.11, 0.26, 23.9], [-2.26, -1.51, 23.08], [-0.37, 0.23, 22.53], [-3.68, 0.23, 21.69], [-6.01, 7.28, 20.52], [-3.38, -1.64, 19.68], [-1.6, 0.21, 19.54], [-6.99, -5.02, 31.6], [-3.01, 3.76, 30.35], [-6.51, -6.77, 29.67], [-4.56, 2.01, 29.16], [-7.86, -5.01, 28.22], [-4.14, 3.76, 27.19], [-7.43, -6.77, 26.35], [-5.54, 2.01, 25.81], [-2.71, 3.77, 24.98], [-5.09, 3.78, 23.88], [-2.27, 2.01, 23.05], [-6.5, -5.01, 22.51], [-3.68, 3.82, 21.65], [-6.03, -6.82, 20.53], [-3.64, 2.06, 19.67], [-7.5, -5.07, 19.52], [-6.99, 2.0, 31.6], [-9.15, 2.01, 30.35], [-6.51, 0.25, 29.67], [-10.69, 0.25, 29.16], [-7.86, 2.01, 28.22], [-10.27, 2.01, 27.19], [-7.43, 0.25, 26.35], [-11.67, 0.25, 25.81], [-8.85, 2.01, 24.98], [-5.14, -6.77, 23.94], [-8.4, 0.25, 23.08], [-6.51, 2.04, 22.57], [-9.87, 1.98, 21.84], [-6.07, 0.29, 20.74], [-9.68, 0.35, 19.92], [-7.61, 1.93, 19.53], [-6.99, -1.51, 31.6], [-9.15, -1.5, 30.35], [-6.51, -3.26, 29.67], [-4.56, 5.52, 29.16], [-7.86, -1.5, 28.22], [-10.27, -1.5, 27.19], [-7.43, -3.26, 26.35], [-5.54, 5.52, 25.81], [-8.85, -1.5, 24.98], [-5.12, 7.26, 23.9], [-8.39, -3.26, 23.06], [-6.51, -1.51, 22.56], [-9.83, -1.54, 21.72], [-6.04, -3.18, 20.6], [-9.34, -3.1, 19.65], [-7.6, -1.25, 19.5]], "relaxed_positions_A": [[-7.67, -1.58, 6.8], [-6.14, -3.57, 6.93], [-6.13, -1.13, 7.14], [-6.13, -0.05, 8.71], [-7.67, -2.03, 9.15], [-6.14, -3.97, 9.39], [-6.13, -2.91, 10.82], [-6.14, -0.43, 11.19], [-7.67, -2.36, 11.51], [-7.67, -1.29, 12.92], [-6.13, -3.22, 13.27], [-6.12, -0.76, 13.65], [-7.69, -4.08, 15.02], [-7.65, -1.65, 15.36], [-6.14, -3.56, 15.75], [-6.14, -2.53, 17.19], [-7.75, -4.37, 17.28], [-7.69, -2.08, 17.77], [-9.2, 2.81, 6.8], [-7.67, 0.82, 6.93], [-7.67, 3.26, 7.14], [-7.67, 4.34, 8.71], [-9.2, 2.36, 9.15], [-7.67, 0.42, 9.39], [-7.67, 1.48, 10.82], [-7.67, 3.95, 11.19], [-9.2, 2.02, 11.51], [-9.2, 3.1, 12.92], [-7.65, 1.17, 13.27], [-7.68, 3.64, 13.67], [-9.18, 0.31, 15.06], [-9.2, 2.73, 15.37], [-7.64, 0.79, 15.78], [-7.71, 1.84, 17.17], [-9.18, -0.12, 17.36], [-9.14, 2.25, 18.15], [-4.6, -1.58, 6.8], [-3.07, -3.57, 6.93], [-3.07, -1.13, 7.14], [-3.07, -0.05, 8.71], [-4.6, -2.03, 9.15], [-3.07, -3.97, 9.39], [-3.07, -2.91, 10.82], [-3.07, -0.43, 11.19], [-4.6, -2.36, 11.51], [-4.6, -1.29, 12.92], [-3.07, -3.22, 13.29], [-3.06, -0.77, 13.65], [-4.61, -4.13, 15.1], [-4.61, -1.64, 15.41], [-3.1, -3.6, 15.83], [-3.13, -2.49, 17.32], [-4.72, -4.4, 17.55], [-4.69, -2.1, 17.98], [-6.13, 2.81, 6.8], [-4.61, 0.82, 6.93], [-4.6, 3.26, 7.14], [-4.6, 4.34, 8.71], [-6.14, 2.36, 9.15], [-4.6, 0.42, 9.39], [-4.6, 1.48, 10.82], [-4.6, 3.95, 11.19], [-6.14, 2.02, 11.51], [-6.14, 3.1, 12.92], [-4.6, 1.16, 13.29], [-4.62, 3.63, 13.66], [-6.12, 0.29, 15.08], [-6.13, 2.76, 15.4], [-4.59, 0.79, 15.79], [-4.62, 1.85, 17.31], [-6.06, -0.1, 17.59], [-6.16, 2.33, 17.94], [-1.53, -1.58, 6.8], [-6.14, 5.21, 6.93], [-6.13, 7.64, 7.14], [-6.13, 8.72, 8.71], [-1.54, -2.03, 9.15], [-6.14, 4.81, 9.39], [-6.13, 5.87, 10.82], [-6.14, 8.34, 11.19], [-7.67, 6.41, 11.51], [-1.53, -1.29, 12.92], [-6.14, 5.54, 13.29], [-6.11, 7.98, 13.63], [-7.68, 4.68, 15.11], [-1.53, -1.63, 15.4], [-6.15, 5.23, 15.83], [-6.13, 6.35, 17.26], [-7.7, 4.21, 17.46], [-1.57, -2.16, 17.86], [-3.07, 2.81, 6.8], [-1.54, 0.82, 6.93], [-7.67, -5.52, 7.14], [-7.67, -4.44, 8.71], [-3.07, 2.36, 9.15], [-1.53, 0.42, 9.39], [-1.53, 1.48, 10.82], [-7.67, -4.82, 11.19], [-3.07, 2.02, 11.51], [-3.07, 3.1, 12.92], [-1.54, 1.16, 13.28], [-7.67, -5.14, 13.64], [-3.06, 0.29, 15.07], [-3.09, 2.76, 15.35], [-1.51, 0.83, 15.77], [-1.51, 1.92, 17.16], [-3.05, 0.01, 17.43], [-3.06, 2.36, 17.68], [-10.74, -1.58, 6.8], [-9.21, -3.57, 6.93], [-9.2, -1.13, 7.14], [-9.2, -0.05, 8.71], [-10.74, -2.03, 9.15], [-9.2, -3.97, 9.39], [-9.2, -2.91, 10.82], [-9.2, -0.43, 11.19], [-4.6, 6.41, 11.51], [-10.74, -1.29, 12.92], [-9.21, -3.23, 13.28], [-9.21, -0.78, 13.62], [-4.62, 4.67, 15.09], [-10.75, -1.71, 15.42], [-9.26, -3.57, 15.75], [-9.24, -2.52, 17.25], [-4.68, 4.31, 17.64], [-10.74, -2.02, 18.03], [-6.13, -5.97, 6.8], [-10.74, 0.82, 6.93], [-4.6, -5.52, 7.14], [-4.6, -4.44, 8.71], [-6.14, -6.42, 9.15], [-10.74, 0.42, 9.39], [-10.74, 1.48, 10.82], [-4.6, -4.82, 11.19], [-6.14, -6.75, 11.51], [-6.14, -5.68, 12.92], [-10.73, 1.18, 13.22], [-4.59, -5.15, 13.67], [-6.12, -8.48, 15.12], [-6.14, -6.02, 15.36], [-10.71, 0.65, 15.52], [-4.69, -6.51, 18.65], [-12.08, 0.13, 17.65], [-6.32, -6.24, 18.14], [-6.97, 5.56, 31.76], [-2.99, -3.2, 30.51], [-6.49, 3.81, 29.83], [-4.54, -4.96, 29.32], [-7.83, 5.57, 28.38], [-4.12, -3.2, 27.35], [-7.4, 3.82, 26.5], [-5.51, -4.96, 25.97], [-2.69, -3.2, 25.13], [-5.09, -3.21, 24.06], [-8.37, 3.84, 23.23], [-6.46, 5.57, 22.66], [-3.68, -3.2, 21.87], [-5.99, 3.75, 20.7], [-9.47, 3.68, 20.07], [-7.55, 5.51, 19.67], [-0.83, 0.3, 31.76], [-2.99, 0.31, 30.51], [-6.49, 7.32, 29.83], [-4.54, -1.45, 29.32], [-1.7, 0.3, 28.38], [-4.12, 0.31, 27.35], [-1.27, -1.45, 26.5], [-5.51, -1.45, 25.97], [-2.69, 0.31, 25.13], [-5.07, 0.31, 24.04], [-2.25, -1.46, 23.23], [-0.36, 0.3, 22.68], [-3.65, 0.27, 21.8], [-5.99, 7.32, 20.75], [-3.36, -1.62, 19.85], [-1.54, 0.21, 19.64], [-6.97, -4.97, 31.76], [-2.99, 3.82, 30.51], [-6.49, -6.72, 29.83], [-4.54, 2.06, 29.32], [-7.83, -4.96, 28.38], [-4.12, 3.82, 27.35], [-7.4, -6.71, 26.5], [-5.51, 2.06, 25.97], [-2.69, 3.82, 25.13], [-5.06, 3.82, 24.04], [-2.26, 2.06, 23.2], [-6.48, -4.96, 22.66], [-3.64, 3.88, 21.79], [-6.02, -6.77, 20.69], [-3.5, 2.14, 19.84], [-7.46, -5.0, 19.65], [-6.97, 2.05, 31.76], [-9.12, 2.06, 30.51], [-6.49, 0.3, 29.83], [-10.67, 0.31, 29.32], [-7.83, 2.06, 28.38], [-10.25, 2.06, 27.35], [-7.4, 0.31, 26.5], [-11.65, 0.3, 25.97], [-8.82, 2.06, 25.13], [-5.1, -6.71, 24.09], [-8.38, 0.3, 23.23], [-6.49, 2.08, 22.71], [-9.83, 2.07, 21.96], [-6.06, 0.31, 20.86], [-9.64, 0.45, 20.02], [-7.52, 2.03, 19.62], [-6.97, -1.46, 31.76], [-9.12, -1.45, 30.51], [-6.49, -3.21, 29.83], [-4.54, 5.57, 29.32], [-7.83, -1.45, 28.38], [-10.25, -1.45, 27.35], [-7.4, -3.2, 26.5], [-5.51, 5.57, 25.97], [-8.82, -1.45, 25.13], [-5.08, 7.32, 24.04], [-8.37, -3.2, 23.21], [-6.48, -1.45, 22.7], [-9.79, -1.45, 21.84], [-6.03, -3.15, 20.76], [-9.38, -3.07, 19.81], [-7.62, -1.22, 19.6]], "largest_force_eV_per_A": 0.076}, "notes_on_the_results": {"warnings": ["The joined cell has rearranged, moving an atom of B in MgB₂ by 1.5 Å, and another search could end elsewhere."]}, "run_times": ["structure search with the learned potential PET-MAD and D3 (224 atoms): 521 s on 16 vCPUs (AMD EPYC).", "r²SCAN+rVV10 relaxation of a slab in our DFT code, 5 runs (80 to 224 atoms): 88 to 1,287 s each on 16 vCPUs (Intel Xeon).", "r²SCAN+rVV10 single point of a slab in our DFT code, 5 runs (80 to 224 atoms): 72 to 719 s each on 16 vCPUs (Intel Xeon)."]}